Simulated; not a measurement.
{"formula": "Bi2SiO5", "space_group": "Cmc2_1", "property": "a calculation that gave no result", "of": {"calculation": "a search for hops in a learned potential", "settings": {"ion": "Bi", "by": "interstitial"}}, "method": {"name": "a search for hops in a learned potential, for the crystal as relaxed in r²SCAN", "program": "UPET 0.3.1, and the DFT code"}, "notes": ["The remaining notes are on the crystal's structure and ground state.", "With spin–orbit coupling a gap in r²SCAN is usually too narrow, so it needn't be nearer the real one than the gap without."], "structure": {"cell": {"a": 15.236, "b": 5.49, "c": 5.34}, "sites": [["Bi", "8b", 0.1654, 0.2186, 0], ["Si", "4a", 0, 0.3223, 0.4382], ["O", "4a", 0, 0.4777, 0.7036], ["O", "8b", 0.0909, 0.1741, 0.4179], ["O", "8b", 0.2512, 0.4864, 0.2248]], "relaxed_in": "r²SCAN", "starting_structure": "a calculated one from the Materials Project"}, "ground_state": {"method": "r²SCAN", "program": "dft", "energy_above_hull_meV_per_atom": 11, "magnetic_order": "none"}, "notes_on_the_results": {"notes": ["No barrier is given for interstitial Bi, since the search in the learned potential failed to reach the saddle of a hop that may decide the barrier, and a second search, in PET-OMat, gave no sound path either. So DFT had no sound path to calculate. The search ran in the learned potential PET-MAD, in a supercell of 64 atoms that repeats every 7.7 Å, with the crystal's lattice held. The interstitial and its saddles were then relaxed again in a cell of 320 atoms (16.9 Å), whose energies are given. The potential has no notion of charge. The interstitial can rest in several forms. Form A is at (0.00, 0.01, 0.94), with 4 O at 2.34 to 2.46 Å and 3 Si at 2.75 to 2.99 Å (3 atoms of O have moved up to 1.1 Å). Form B, which is as low, is at (0.44, 0.49, 0.20), with 4 O at 2.38 to 2.54 Å and 2 Si at 2.74 to 2.79 Å. Form C, which is 0.98 eV higher, is at (0.38, 0.27, 0.02), with 1 O at 2.16 Å, 2 more O at 2.59 to 2.78 Å and 1 Si at 2.79 Å (2 atoms of O have moved up to 1.4 Å). Energies are counted from the interstitial's lowest form. The interstitial's lowest hops are one from form A to form B, of 1.63 Å in the ac plane, with its saddle at 0.12 eV (0.59 in the smaller cell); one from form A to form C, in which 2 atoms move together, by 3.68 and 2.64 Å, at 1.08 eV (1.55 in the smaller cell); one from form B to form C, in which 2 atoms move together, by 3.84 and 3.09 Å, at 1.25 eV (1.81 in the smaller cell); one from form B to form C, in which 2 atoms move together, by 2.64 and 2.26 Å, at 1.55 eV; one from form B to form C, of 1.78 Å, at 1.62 eV in the smaller cell. A saddle that is given only for the smaller cell couldn't be followed into the larger. Of 40 candidate hops, 9 were followed to a saddle, and 2 of those proved to be several hops in a row. As the potential relaxes them, without DFT, the hops that it followed to a saddle cross the crystal along c at 1.25 eV, which fails a check and may be far off. That figure doesn't count as a value. Halfway along, and roughly relaxed by the potential in the smaller cell, one hop whose saddle wasn't reached lies at 0.48 eV (though its saddle is probably over 0.63). The search broke down there, so that is no result. The search was then repeated with PET-OMat as the potential. As the potential relaxes them, without DFT, the hops that it followed to a saddle cross the crystal along c at 1.10 eV, which fails a check and may be far off. That figure doesn't count as a value. Halfway along, and roughly relaxed by the potential in the smaller cell, one hop whose saddle wasn't reached lies at 1.84 eV. The search broke down there, so that is no result. Its band had its highest image at 2.24 eV when given up, which is no result either. Every barrier, place, length and energy here, but the perfect crystal's, comes from structures that the learned potential relaxed and DFT didn't. Fixed settings of the search for hops, unless a run says otherwise: BFGS relaxes the defect's forms to 0.015 eV/Å or for 150 steps, whichever comes first. Each hop is first relaxed halfway along, in up to 5 of the roomiest ways past the atoms in between. Only hops that may bear on a barrier, and a few more, get a band, by one of those ways. Another way gets one only if its middle lies below that band's top, so a lower way can be missed. A band starts with 5 to 9 images between its ends, and has springs of 1 eV/Å² and the improved tangent. FIRE moves it to 0.3 eV/Å or for 25 steps, and then, with its top image climbing and looser limits for the others, to 0.04 eV/Å or for 80 steps. A band that passes a resting place is split there. A top image that hasn't settled is then moved on its own, by BFGS. A hop is given up if its ends relax to other places, if over 0.12 eV/Å is left on its top image, or if an atom jumps over 2.2 Å between images. In a larger cell BFGS relaxes each form and saddle to 0.01 eV/Å or for 110 steps, with a saddle kept from moving along its band. Any band still running 120 minutes into the search is stopped, and so is any relaxation at 180 minutes. Within one search, any second potential only recalculates the energies, with no atom moved, and its figures aren't given here.", "The remaining notes are on the crystal's structure and ground state.", "Without spin–orbit coupling, a wide gap in r²SCAN of an oxide of Bi is typically within about 10% of the measured edge of absorption."]}, "run_times": {"this_calculation": ["The learned potential PET-MAD, relaxations and nudged elastic bands for an interstitial's hops, then single points of the smaller cell in PET-OMat (65 atoms, at least 9 paths, minima and saddles relaxed again with 321 atoms): 2.1 h on 16 vCPUs (AMD EPYC).", "The learned potential PET-OMat, relaxations and nudged elastic bands for an interstitial's hops, then single points of the smaller cell in PET-MAD (65 atoms, at least 3 paths, minima and saddles relaxed again with 321 atoms): 30 min on 16 vCPUs (AMD EPYC).", "Together these used 42 vCPU-hours."]}}